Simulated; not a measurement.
{"formula": "Fe2Ni3Pt", "space_group": "C2/m", "property": "relaxed structure and formation energy", "method": {"name": "r²SCAN", "program": "dft", "known_error": "On magnetic metals in our tests, it missed measured formation enthalpies by 0.08 eV per atom and volumes by 2% on average. Its competing phases and elements may have used any of our builds. Put on one zero, their energies agreed within 0.13 meV per atom in nine of ten, but about one magnetic run in fifty ended in another state."}, "notes": ["A learned potential took the relaxation's first steps, and DFT finished it. No distortion of lower symmetry was looked for, except any that an order of spins or orbitals brings, so the crystal may be unstable against one.", "The values with spin–orbit coupling rest on a further run, with no atom moved and the spins started along c. All the others leave it out.", "The hull is built from a list of measured and predicted phases of these elements, in the same method. Most of those were relaxed by a learned potential and then loosely by DFT, which in a few left the potential's cell as it was.", "In our tests the cohesive energies of 22 transition metals missed by 0.4 eV per atom on average, and a compound carries its elements' errors in proportion.", "The states at the Fermi level are averaged over about 0.1 eV.", "A label such as Fe1 counts that element's sites, in the structure's order.", "The formation energy is relative to ferromagnetic bcc Fe, ferromagnetic fcc Ni and fcc Pt.", "Our list of phases has no other structure of this formula, so none was compared.", "r²SCAN puts the magnetic metals Cr, Fe and Co too low in energy beside many of their compounds, so one that has been made can seem unstable, most of all where that element is among its competing phases. In our tests, the formation energies of CoSb, Co₂P, Zr₂Co, HfCo₂, FeGe, FeSi and Cr₃Si lay about 0.1 to 0.2 eV per atom above measured ones, but those of Pt's alloys with Cr or Fe (CrPt₃, FePt, FePt₃ and Fe₃Pt) lay about as far below.", "r²SCAN can give a metal moments that are too large, or that the real one lacks, and can choose the wrong order."], "values": {"formation_energy_eV_per_atom": -0.143, "energy_above_hull_meV_per_atom": 64, "cohesive_energy_eV_per_atom": 4.97, "band_gap_eV": 0.0, "states_at_fermi_level_per_eV_per_atom": 0.72, "unenhanced_sommerfeld_coefficient_mJ_per_K2_per_mol_of_atoms": 1.69, "density_g_per_cm3": 11.18, "volume_Å3_per_atom": 11.95, "magnetic_order": "ferromagnetic", "kind_of_order_is_decided_in_this_method": true, "net_moment_μB_per_formula_unit": 8.61, "formation_energy_with_spin_orbit_eV_per_atom": -0.139, "band_gap_with_spin_orbit_eV": 0.0, "states_at_fermi_level_with_spin_orbit_per_eV_per_atom": 0.73, "dimensions_of_bonding": 3, "is_polar": false, "nearest_neighbours_Å": {"Fe–Ni": 2.43, "Fe–Pt": 2.55}, "neighbours": {"Fe1": "6 Ni at 2.43 to 2.59 Å, 4 Pt (2 at 2.63 and 2 at 2.68 Å) and 2 Fe at 2.65 and 2.85 Å [cuboctahedron]", "Fe2": "6 Ni (5 at 2.43 to 2.50 and 1 at 2.81 Å), 3 Pt (1 at 2.55 and 2 at 2.58 Å) and 3 Fe (1 at 2.65 and 2 at 2.75 Å) [cuboctahedron]", "Ni1": "4 Fe (2 at 2.47, 1 at 2.59 and 1 at 2.81 Å), 6 Ni (3 at 2.49 and 3 at 2.54 Å) and 2 Pt at 2.60 Å [cuboctahedron]", "Ni2": "5 Fe (1 at 2.43, 2 at 2.50 and 2 at 2.54 Å), 6 Ni at 2.51 to 2.61 Å and 1 Pt at 2.61 Å [cuboctahedron]", "Ni3": "3 Fe (1 at 2.43 and 2 at 2.47 Å), 8 Ni at 2.49 to 2.61 Å and 1 Pt at 2.62 Å [cuboctahedron]", "Pt": "7 Fe at 2.55 to 2.68 Å, 4 Ni (2 at 2.60, 1 at 2.61 and 1 at 2.62 Å) and 1 Pt at 2.72 Å [cuboctahedron]"}, "lowest_mixture_of_other_formulas": [{"formula": "Fe3Ni3Pt2", "space_group": "Pmmm", "share_of_atoms": 0.667, "formation_energy_eV_per_atom": -0.244, "structure_is_from": "the Materials Project"}, {"formula": "FeNi3", "space_group": "Pm-3m", "share_of_atoms": 0.333, "formation_energy_eV_per_atom": -0.13, "structure_is_from": "the Materials Project"}], "energy_above_that_mixture_meV_per_atom": 64}, "structure": {"cell": {"a": 13.193, "b": 3.554, "c": 7.369, "beta": 123.88}, "sites": [["Fe", "4i", 0.0871, 0, 0.2306], ["Fe", "4i", 0.2595, 0, 0.1513], ["Ni", "4i", 0.0838, 0, 0.6978], ["Ni", "4i", 0.2481, 0, 0.6187], ["Ni", "4i", 0.4182, 0, 0.5411], ["Pt", "4i", 0.4108, 0, 0.0395]], "relaxed_in": "r²SCAN", "before_relaxation": {"source": "a calculated one from the Alexandria database", "space_group": "C2/m", "cell": {"a": 13.194, "b": 3.62, "c": 7.361, "beta": 123.76}, "sites": [["Fe", "4i", 0.0873, 0, 0.2289], ["Fe", "4i", 0.2575, 0, 0.1478], ["Ni", "4i", 0.0837, 0, 0.6999], ["Ni", "4i", 0.2479, 0, 0.6191], ["Ni", "4i", 0.4169, 0, 0.5399], ["Pt", "4i", 0.4115, 0, 0.0408]]}}, "run_times": {"relaxation_and_ground_state": ["The learned potential PET-OMat, first guess at the structure, which DFT may not use (12 atoms): 8 s on 4 vCPUs (AMD EPYC).", "r²SCAN single point, 2 runs (12 atoms): 27 s (324 k-points, light settings) and 31 s (80 k-points, spin-polarised) on 4 vCPUs (Intel Xeon).", "r²SCAN single point, 32 runs (spin-polarised): from 11 s (12 atoms, 324 k-points, light settings) to 73 s (24 atoms, 200 k-points, light settings) on 16 vCPUs, summing to 15 min.", "r²SCAN relaxation, 4 runs (spin-polarised): from 25 s (12 atoms, 288 k-points, 5 steps) to 72 s (12 atoms, 288 k-points, 6 steps) on 16 vCPUs, summing to 3.6 min.", "r²SCAN single point with band energies, 2 runs (12 atoms, 675 k-points, spin-polarised): 29 s (bands at 205 k-points) and 32 s (bands at 204 k-points) on 16 vCPUs (AMD EPYC).", "r²SCAN single point with density of states (12 atoms, 135 k-points, 1,080-point k-mesh for the density of states, spin-polarised): 16 s on 16 vCPUs (AMD EPYC).", "r²SCAN+SOC single point with density of states (12 atoms, 135 k-points, 1,080-point k-mesh for the density of states): 62 s on 16 vCPUs (AMD EPYC).", "Together these used 5.7 vCPU-hours."]}}